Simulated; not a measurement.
{"step": "CH3N(CH2)CHCHN(CH3)CH3* → CH3N(CH2)CHCHN(CH2)CH3* + H*", "face": "δ-Ni₂Si(100)", "about": "Part of a network of reactions for the thermal atomic layer deposition of Ni2Si on itself. The slab was cut from the crystal at rev-vdW-DF2's lattice (a = 5.016, b = 3.715, c = 7.040 Å), and is 6.9 Å thick, with its lowest 44% of atoms held and Ni outermost. In rev-vdW-DF2 it had the lowest surface energy, by only 1 to 3%, of 57 endings of 9 low-index faces that aren't polar, each in its smallest cell, at chemical potentials midway between those of the film's equilibria with its two neighbouring solids. In rev-vdW-DF2's tests of this slab with Cl, CO and an adatom, a finer k-mesh than the energies' moved an energy of adsorption by up to 0.007 eV (0.5%), a wider cell (where the site was the same) by 0.009 eV (0.7%), and more held layers by 0.07 eV (5.0%), where the percentages are of those energies' mean size. The film is taken to be this form of the crystal, though it may grow in another, or be amorphous.", "method": "Plane-wave PAW DFT in our DFT code. rev-vdW-DF2 made the structures and vibrations, from starts that learned potentials proposed, and r²SCAN+rVV10, optB88-vdW and RPBE are single points on those structures. optB88-vdW is close kin to rev-vdW-DF2, so their agreement shows little, and RPBE has no dispersion, so it binds large fragments too weakly. A star marks what is adsorbed. Each fragment is alone in its cell on a clean face, where a film that grows is crowded and rough. Energies are electronic, with no zero-point energy unless they say so. The slab is Ni48Si24, with its lowest 32 atoms held, in a cell of 1.05 nm² by 25 Å, with a dipole correction. Its k-mesh is 2×2 shifted for structures and 3×3 for energies, which are extrapolated from a Gaussian smearing of 0.2 eV. Each energy had a search for lower electronic states. rev-vdW-DF2's also tested for a magnet, and the other methods have spin only where it found one. Wavenumbers are with the slab held still, so by the reduced mass the stretch of a bond to one of its atoms is too low, by up to about half where that atom is much the lighter. Reactants and products are each at their lowest found, and apart, from runs that aren't among those timed here. Atoms count as bonded within 1.22 times the sum of their covalent radii plus 0.1 Å, and hollows of different stacking aren't told apart.", "search": "The learned potential PET-MAD began 18 scans and 40 guesses with the bonds half made, and refined the lowest, which it also tried at 24 other places. Another learned potential climbed from 32 copies of the lowest tops. DFT tried 2 of the lowest paths, and a lower one may exist. Moves between sites and conformers are taken to be faster than the step. One calculator jumped between all these structures, which is the likely cause of any warning on its trajectory's energy.", "known_errors": ["Against 15 barriers of small molecules on Ru, Rh, Ir and NiAl, derived from measurements (three are those of functionals that match molecular beams, one of them RPBE), the mean absolute error was 0.41 eV (46% of the mean size) in rev-vdW-DF2, 0.50 (55%) in r²SCAN+rVV10, 0.35 (39%) in optB88-vdW and 0.16 (18%) in RPBE. On average rev-vdW-DF2 put the 7 from the gas 0.56 eV (77%) too low, the 5 splittings on the surface 0.29 eV (31%) too low and the 3 recombinations 0.28 eV (22%) too high. In rev-vdW-DF2, 29 differences between them of over 0.2 eV (0.87 on average) were 58% off, and 86% had the right sign. So rev-vdW-DF2 missed our pass mark (0.2 eV and 25%, with differences under 50% off and 85% right in sign). RPBE met it. Trends between faces are barely tested. No measured case had a halogen, a precursor or a large ligand, or was on Mo or a silicide.", "A random 162 steps were searched again on PET-MAD alone, about three times as hard and from another seed. In rev-vdW-DF2 its top was over 0.1 eV lower (about 14% of a typical barrier) in 24, and that much higher in 11. Only 10 of the lower ones were converged saddles that lead to the products, and those were at most 0.5 eV lower.", "As a test of the program alone, VASP made r²SCAN+rVV10 single points on the same structures for 1099 steps of smaller fragments without spin. Its barriers differed from our DFT code's by a mean 0.004 eV (0.6% of their mean size), and by at most 0.03."], "outcome": "The top is a saddle that was converged on DFT's forces, with a negative curvature along its mode. DFT relaxations from its two sides gave the structures before and after it. Those could stop at 0.05 eV/Å, so either may be a shelf and no true minimum.", "top_above_the_reactants_eV": {"rev-vdW-DF2": 0.6, "r²SCAN+rVV10": 0.58, "optB88-vdW": 0.71, "RPBE": 0.77, "range": "0.19 eV, 29% of their mean size (0.13 eV without RPBE)"}, "reaction_energy_eV": {"rev-vdW-DF2": 0.05, "r²SCAN+rVV10": 0.0, "optB88-vdW": 0.13, "RPBE": 0.22, "range": "0.22 eV, of values near zero (0.13 eV without RPBE)", "signs": "too near zero to tell"}, "rates": {"about": "By transition-state theory, at kT/h over the highest in free energy of the top and the two sides, with no tunnelling, diffusion or count of equivalent paths. Where two fragments meet, a constant is per site, and is to be multiplied by both coverages. The adsorbate's atoms vibrate harmonically on a rigid slab, with imaginary modes and those under 50 cm⁻¹ raised to that, which understates the entropy of what is loosely bound.", "°C": [200, 300, 400], "forward": {"rev-vdW-DF2_zero_point_change_to_the_top_eV": -0.13, "rev-vdW-DF2_prefactor_over_the_top_at_300_°C_per_s": "3.0e+12", "log10_rate_constant_per_s": {"rev-vdW-DF2": [7.4, 8.4, 9.0], "r²SCAN+rVV10": [7.7, 8.6, 9.2], "optB88-vdW": [6.3, 7.4, 8.2], "RPBE": [5.7, 6.9, 7.8], "range": [2.0, 1.7, 1.4], "range_without_RPBE": [1.4, 1.2, 1.0]}}, "backward": {"rev-vdW-DF2_zero_point_change_to_the_top_eV": -0.02, "rev-vdW-DF2_prefactor_over_the_top_at_300_°C_per_s": "1.0e+13", "log10_rate_constant_per_s": {"rev-vdW-DF2": [7.2, 8.3, 9.0], "r²SCAN+rVV10": [7.0, 8.1, 8.9], "optB88-vdW": [6.9, 8.0, 8.8], "RPBE": [7.3, 8.4, 9.1], "range": [0.4, 0.4, 0.3], "range_without_RPBE": [0.3, 0.3, 0.2]}}}, "in_rev-vdW-DF2": {"apart": {"CH3N(CH2)CHCHN(CH3)CH3*": "C to 1 Ni (×3); H to 1 Ni", "CH3N(CH2)CHCHN(CH2)CH3*": "C to 1 Ni (×4)", "H*": "H to 2 Ni"}, "along_the_path": {"before": {"eV_against_the_top_on_the_structures_mesh": -0.61, "parting_C18–H20_Å": 1.15, "bonded": "C to 1 Ni (×3); H to 1 Ni"}, "top": {"eV_against_the_top_on_the_structures_mesh": 0.0, "parting_C18–H20_Å": 1.6, "bonded": "C to 1 Ni (×4); H to 1 Ni"}, "after": {"eV_against_the_top_on_the_structures_mesh": -0.51, "parting_C18–H20_Å": 2.55, "bonded": "C to 1 Ni (×4); H to 2 Ni"}}, "at_the_top": {"bonds_to_the_slab_Å": {"C1–Ni(s)": [2.01], "C9–Ni(s)": [2.16], "C11–Ni(s)": [2.1], "C18–Ni(s)": [2.19], "H20–Ni(s)": [1.54]}, "own_bonds_Å": {"C1–N4": 1.42, "N4–C5": 1.45, "N4–C9": 1.38, "C9–C11": 1.42, "C11–N13": 1.4, "N13–C14": 1.45, "N13–C18": 1.42}, "bader_charge_e": -0.03, "bader_charges_e": {"C1": 0.21, "N4": -1.07, "C5": 0.34, "C9": 0.34, "C11": 0.3, "N13": -1.05, "C14": 0.33, "C18": 0.26}, "work_function_eV": {"clean": 4.95, "with_it": 3.65}, "d_band_centre_of_the_bonded_atoms_when_clean_eV": -1.33, "largest_move_of_a_slab_atom_Å": 0.32, "wavenumbers_cm-1": "956i 71 83 105 138 141 151 160 201 235 268 302 352 360 399 421 461 467 529 538 602 642 706 763 824 846 901 952 1001 1068 1072 1075 1083 1096 1114 1190 1219 1246 1325 1338 1350 1387 1393 1413 1414 1426 1429 1436 1447 1511 1735 2831 2867 2952 2984 2986 2991 3026 3035 3036 3059 3074 3085", "structure_Å": "C1 0.00 0.00 2.02; H2 0.19 -0.95 2.55; H3 0.77 0.75 2.27; N4 -1.30 0.49 2.34; C5 -2.36 -0.48 2.48; H6 -1.96 -1.39 2.93; H7 -2.80 -0.74 1.49; H8 -3.16 -0.08 3.12; C9 -1.58 1.82 2.06; H10 -0.70 2.46 2.13; C11 -2.87 2.42 2.07; H12 -3.76 1.80 2.19; N13 -3.07 3.74 2.47; C14 -1.93 4.62 2.68; H15 -1.22 4.16 3.38; H16 -2.30 5.56 3.12; H17 -1.42 4.86 1.73; C18 -4.30 4.37 2.17; H19 -5.14 3.66 2.19; H20 -3.92 5.40 1.01; H21 -4.50 5.21 2.85; Ni(s) 0.34 -0.42 0.09; Ni(s) -2.33 2.16 0.06; Ni(s) -4.90 4.67 0.09"}}, "run_times": ["a search for a fragment's poses with the learned potential PET-MAD (93 atoms): 909 s on 16 vCPUs (AMD EPYC).", "a search for a step's saddles with the learned potential PET-MAD (93 atoms): 535 s on 16 vCPUs (AMD EPYC).", "rev-vdW-DF2 search for a saddle and its ends in our DFT code, with the learned potential PET-MAD choosing the steps (93 atoms): 489 s on 16 vCPUs (AMD EPYC).", "rev-vdW-DF2 relaxation of a slab in our DFT code (72 atoms): 23 s on 16 vCPUs (AMD EPYC).", "rev-vdW-DF2 single point on a slab in our DFT code, with a search for lower electronic states, 3 runs (72 to 93 atoms): 17 to 277 s each on 16 vCPUs (AMD EPYC).", "r²SCAN+rVV10 single point on a slab in our DFT code, with a search for lower electronic states, 2 runs (72 to 93 atoms): 100 to 187 s each on 16 vCPUs (AMD EPYC).", "optB88-vdW single point on a slab in our DFT code, with a search for lower electronic states, 2 runs (72 to 93 atoms): 37 to 53 s each on 16 vCPUs (AMD EPYC).", "RPBE single point on a slab in our DFT code, with a search for lower electronic states, 2 runs (72 to 93 atoms): 30 to 107 s each on 16 vCPUs (AMD EPYC, Intel Xeon).", "searches for saddles and their ends with a learned potential, and not DFT (93 atoms): 8 s on one shared H100.", "rev-vdW-DF2 force constants of an adsorbate by finite differences in our DFT code, 4 runs (93 atoms): 429 to 1,379 s each on 16 vCPUs (AMD EPYC, Intel Xeon)."]}